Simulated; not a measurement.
{"formula": "CuPuZrS4", "space_group": "Imma", "property": "orbital make-up of the electronic states", "method": {"name": "r²SCAN, with Löwdin's projections of the states", "program": "our DFT code", "known_error": "In our tests on 61 crystals, our DFT code and VASP agreed within 0.05 eV on a centre and 1 point on a share nine times in ten, but another choice of orbitals often changes a share by 10 to 60% of itself, and typically moves a centre by 0.1 eV, or by 0.3 for an early metal's d and 0.7 for a metal's p."}, "notes": ["Our DFT code projects the states on free atoms' orbitals, made orthogonal by Löwdin's method, and our own script averages over energy, so counts and shares are approximate.", "A shell's centre is the mean energy of the middle 80% of its filled states, over all its element's atoms, and its marks are the means around their 10% and 90% points. Its count includes its share of the bonds, so a formally empty shell has one too.", "Energies are from the Fermi level, and states are counted down to −12 eV, or −17 for Pu 6d, Zr 4d and S 3p. A shell may have gaps between its marks, so its centre is a mean and needn't be a level. Weight in a distant band can pull a mark far out, and the centre too.", "In reality the 5f states of Pu are much changed by spin–orbit coupling and by correlation, which are left out, so their figures are only a rough guide.", "Densities of states are of both spins, and are converged to about 5%, except beside narrow peaks and in dips. Those at the Fermi level are averaged over about 0.1 eV, so beside a steep edge they take in its tail.", "The rest of the states lies in shells that aren't named, such as most elements' outer s, or in no orbital, as between the atoms. Most metals' empty p shells aren't projected on, so their neighbours' counts and shares take in part of that weight.", "The d shell of Pu is wide enough to take in part of the neighbours' states, so its weight in the filled states and at the Fermi level can be too high.", "The remaining notes are on the crystal's structure and ground state.", "A partly filled 5f shell has several states in r²SCAN, and a calculation can end in one that is up to 0.1 eV per atom above the lowest, with another gap and another ranking of the magnetic orders.", "r²SCAN puts the filled 5f levels of plutonium too high and the empty ones too low, which can close a gap, and then makes its magnetic order unreliable.", "r²SCAN can give a metal moments that are too large, or that the real one lacks, and can choose the wrong order."], "caution": "Some of these results are doubtful; see the notes after them.", "structure": {"cell": {"a": 7.444, "b": 7.75, "c": 10.793}, "sites": [["Cu", "4e", 0, 0.25, 0.6236], ["Pu", "4a", 0, 0, 0], ["Zr", "4c", 0.25, 0.25, 0.25], ["S", "8h", 0, 0.0143, 0.2562], ["S", "8i", 0.2413, 0.25, 0.4872]], "relaxed_in": "r²SCAN", "starting_structure": "a calculated one from the Alexandria database"}, "values": {"filled_shells": {"Cu 3d": {"electrons_per_atom": 9.7, "centre_eV": -1.96, "lower_mark_eV": -3.9, "upper_mark_eV": -1.2}, "Pu 6d": {"electrons_per_atom": 2.1, "centre_eV": null, "lower_mark_eV": null, "upper_mark_eV": -1.8}, "Pu 5f": {"electrons_per_atom": 5.3, "centre_eV": -0.92, "lower_mark_eV": -2.5, "upper_mark_eV": -0.1}, "Zr 4d": {"electrons_per_atom": 2.6, "centre_eV": null, "lower_mark_eV": null, "upper_mark_eV": -1.3}, "S 3p": {"electrons_per_atom": 4.6, "centre_eV": -3.63, "lower_mark_eV": -5.1, "upper_mark_eV": -1.7}}, "states_at_the_fermi_level_per_eV_per_atom": 0.21, "mean_states_per_eV_per_atom_in_ranges_from_the_fermi_level": {"−1.5 to 0 eV": 0.92, "−0.3 to 0 eV": 0.48, "0 to 0.3 eV": 0.081, "0 to 1.5 eV": 0.51}, "shares_at_the_fermi_level_percent": {"Pu 5f": 84, "Zr 4d": 7, "S 3p": 5, "Pu 6d": 2, "Cu 3d": 1, "the rest": 2}, "states_at_the_fermi_level_per_eV_per_atom_of_its_element": {"Cu 3d": 0.009, "Pu 6d": 0.027, "Pu 5f": 1.22, "Zr 4d": 0.095, "S 3p": 0.017}}, "ground_state": {"method": "r²SCAN", "program": "our DFT code", "energy_above_hull_meV_per_atom": 53, "magnetic_order": "ferromagnetic", "kind_of_order_is_decided_in_this_method": false}, "notes_on_the_results": {"notes": ["Part of Pu 6d lies far down, among the s bands, which pull its lower mark down to −13.4 eV, and can pull its centre too, which comes out at −5.62 eV, so neither is given as a value.", "Part of Zr 4d lies far down, among the s bands, which pull its lower mark down to −10.1 eV, and can pull its centre too, which comes out at −4.00 eV, so neither is given as a value.", "Averaged over about 0.1 eV, the curve that gives the ranges' means has 0.437 at its own Fermi level, so the figures at the Fermi level depend much on how the states are smeared and sampled.", "Within 1.5 eV of the Fermi level the density of states, per eV and atom and averaged over about 0.1 eV, is highest (1.93) at −1.35 eV. It stays above half of that from −1.93 to −0.93 eV, which reaches beyond those 1.5 eV. Within 1.5 eV of the Fermi level it is lowest (0.084) at +0.15 eV.", "The remaining notes are on the crystal's structure and ground state.", "The ground state's moments on plutonium are the spins alone, without the orbital moments that spin–orbit coupling brings. The real moments on plutonium, and their order, may be quite different, or they may vanish.", "The magnetic order is undecided, since the states that were compared may fill their orbitals differently.", "Spin–orbit coupling takes the ground state's density of states at the Fermi level from 0.21 to 0.27 per eV per atom."]}, "run_times": {"this_property": ["Our DFT code, r²SCAN single point with density of states (14 atoms, 6×6×6 k-mesh, 11×11×11 k-mesh for the density of states, spin-polarised): 2.6 min on 16 vCPUs (Intel Xeon)."]}}